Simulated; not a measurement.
{"formula": "NiAuSe2", "space_group": "P6_3/mmc", "property": "plasma frequency and Fermi velocity", "method": {"name": "r²SCAN", "program": "The DFT code and BoltzTraP2 26.3.1", "known_error": "In our tests on 28 metals, its plasma frequencies missed the measured ones by 13% in the median and were mostly too high, most of all in the magnets Fe and FeSn, at 1.7 and 2.6 times the measured."}, "notes": ["BoltzTraP2 interpolated the bands from 165 irreducible k-points. The sums over the Fermi surface are at 300 K, without spin–orbit coupling. The plasma frequency is Drude's, unscreened. All electrons are taken to have one mean free path λ, which isn't calculated. Correlations that make electrons heavier are left out.", "These are the figures of the magnetic order that is given, and can change much with that order.", "The remaining notes are on the crystal's structure and ground state.", "Without a U, r²SCAN can turn an insulating sulfide or selenide with moments into a metal, as r²SCAN did GaV₄S₈ in our tests, though most such metals had no gap in HSE06 either.", "r²SCAN can give a metal moments that are too large, or that the real one lacks, and can choose the wrong order."], "values": {"plasma_frequency_eV": 2.73, "rms_fermi_velocity_1e5_m_per_s": 4.54, "resistivity_times_mean_free_path_1e-16_ohm_m2": 31.6, "lowest_plasma_frequency_eV": 1.09, "highest_plasma_frequency_eV": 3.26, "resistivity_times_mean_free_path_along_best_axis_1e-16_ohm_m2": 22.7, "resistivity_times_mean_free_path_along_worst_axis_1e-16_ohm_m2": 146}, "structure": {"cell": {"a": 3.578, "c": 14.746}, "sites": [["Ni", "2a", 0, 0, 0], ["Au", "2c", "1/3", "2/3", 0.25], ["Se", "4f", "1/3", "2/3", 0.086]], "relaxed_in": "r²SCAN", "starting_structure": "a calculated one from the Alexandria database"}, "ground_state": {"method": "r²SCAN", "program": "dft", "energy_above_hull_meV_per_atom": 20, "magnetic_order": "antiferromagnetic"}, "notes_on_the_results": {"notes": ["The plasma frequency is 3.26 eV in the ab plane and 1.09 along c, with a root mean square of 2.73. On their own k-mesh, these sums have 0.28 states per eV and atom at the Fermi level.", "The resistivity times λ is 22.7 × 10⁻¹⁶ Ω m² in the ab plane and 146 along c, with a harmonic mean of 31.6."]}, "run_times": {"this_property": ["r²SCAN single point with band energies, 3 runs (8 atoms, 784 k-points, spin-polarised): from 15 s (bands at 165 k-points) to 22 s (bands at 320 k-points) on 16 vCPUs (AMD EPYC), summing to 57 s.", "BoltzTraP2, band interpolation and Boltzmann transport, 2 runs (8 atoms, 12 bands): 5 s (77 irreducible k-points) and 6 s (165 irreducible k-points) on 4 vCPUs (AMD EPYC).", "Together these used 16 vCPU-minutes."]}}